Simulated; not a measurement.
{"property": "adsorption energy", "adsorbate": "H2S", "adsorbate_name": "hydrogen sulfide", "adsorbate_formula": "H2S", "surface": "bare hexagonal La₂O₃(0001)", "series": ["Adsorption of the hydrides of Si, P, S and Cl on bare hexagonal La₂O₃(0001), changing the element", "Adsorption of H2S on bare oxides, changing the oxide", "Adsorption of H2S on hexagonal La₂O₃(0001), changing how the surface is ended"], "definition": "The energy of the slab with one adsorbate, less those of the relaxed clean slab and the free adsorbate, so that a negative one means binding. It has no zero-point, thermal or spin–orbit term.", "method": "Plane-wave PAW DFT, with a dipole correction and Gaussian smearing of 0.01 eV, extrapolated to none. r²SCAN+rVV10 relaxed the slabs at a cutoff of 570 eV with the Γ point. rev-vdW-DF2, RPBE-D3, HSE06-D3 and ωB97M-V are self-consistent single points on those structures, at 510 eV (570 for ωB97M-V). D3 is the dftd3 library's, with zero damping for RPBE and Becke–Johnson damping for HSE06. The free adsorbate is in a box, at Γ. The DFT code's cutoffs are the middle of a smooth edge, and its single points have its search for lower electronic states. The slab's runs have no spin, and that with the adsorbate was tested for a magnetic state.", "slab": "The slab was cut from the bulk crystal, with 2 layers of five planes, of which the lowest is held. Its back is bare and relaxed. Its cell has 54 O and 36 La, and one adsorbate on one side, which is 0.83 per nm².", "search": "The learned potential PET-MAD with D3 proposed poses from 80 starts and 24 further moves, and a second search proposed other sites for a product. DFT took a few steps in 12 trials, and went on to relax 5. The search was for the whole molecule, and didn't look for its reactions, whose products may lie much lower. Starts were put in contact, so a barrier may lie between the gas and a structure here.", "known_errors": "Against 25 measured energies of small molecules on bare MgO, TiO₂ and ZnO, r²SCAN+rVV10 passed our check. It missed them by 0.12 eV on average (20% of their mean), always binding too strongly, and changes between like cases by 0.08 eV (23%). The other methods' errors in the energies were 9% in rev-vdW-DF2, 17% in RPBE-D3, 24% in HSE06-D3 and 19% in ωB97M-V. None of those adsorbates had S, so this case counts as unchecked. In 76 adsorptions of molecules on silicon and, less often, its oxide and nitride, mostly weak ones, the mean differences from our values corrected to CCSD(T) were 8% (0.05 eV) for r²SCAN+rVV10, 10% for rev-vdW-DF2, 12% for ωB97M-V, 15% for RPBE-D3 and 17% for HSE06-D3. In 70 random cases, two searches that were at least as thorough as this one differed by over 0.05 eV in five (by up to 1.2 eV, or about 50%), and in a sixth only one of them found a minimum with the molecule whole. So a lower structure is missed in a few per cent or more. In 25 cases, 1.3 to 2 times the area moved the energy by 0.02 eV on average (1%), and 0.19 at most. In 27 cases on nine crystalline faces, a slab half as thick again moved it by 0.01 eV on average (1%) and 0.08 at most, but on rutile TiO₂(110) the thickness moved it by up to 0.3 eV (12%).", "adsorption_energy_eV": {"r²SCAN+rVV10": -0.45, "rev-vdW-DF2": -0.37, "RPBE-D3": -0.36, "HSE06-D3": -0.54, "ωB97M-V": -0.38}, "agreement": "The 5 functionals agree on the sign. They span 0.18 eV, or 40% of r²SCAN+rVV10's value.", "lower_product_from_another_start": {"about": "So in r²SCAN+rVV10 the whole adsorbate is at best metastable. The barrier to this wasn't calculated and may be high, and other products may lie lower.", "binding": "It is split into SH (bonded to the surface's La) and H (bonded to the surface's O). Within the adsorbate 1 S–H bond opened. Within the slab 1 La–O bond formed.", "energy_from_the_same_zero_eV": {"r²SCAN+rVV10": -1.29, "rev-vdW-DF2": -1.08, "RPBE-D3": -1.0, "HSE06-D3": -1.52, "ωB97M-V": -1.3}}, "in_r²SCAN+rVV10": {"geometry": {"about": "A bond here is a distance within 0.4 Å of the sum of two covalent radii, or 0.3 Å with H.", "binding": "Its S is bonded to 1 La of the surface. It donates 2 hydrogen bonds.", "bonds_to_the_surface": {"adsorbate S (which had bonds to 2 H) to surface La (which had bonds to 6 O)": {"ang": [3.3], "bond_index_ICOBI": [null]}}, "hydrogen_bonds_ang": [{"adsorbate S–H···O": 2.07}, {"adsorbate S–H···O": 2.09}], "height_of_its_lowest_S_over_the_outermost_O_ang": 2.67, "its_most_changed_bonds_free_and_adsorbed_ang": {"S–H": [[1.341, 1.364], [1.341, 1.362]]}, "angles_free_and_adsorbed_deg": {"at its bonded S": [[91.9], [92.4]]}, "largest_move_in_the_slab_but_for_H_ang": {"O": 0.09}, "shortest_distance_to_its_periodic_images_ang": 9.82}, "parts_of_the_energy_eV": {"straining_the_slab": 0.03, "straining_the_adsorbate": 0.01, "joining_the_two_in_those_shapes": -0.49}, "rVV10's_term_within_the_whole_eV": -0.14, "bader_charges_e": {"net_on_the_adsorbate's_atoms": -0.04, "at_its_closest_bonds_before_and_after": {"adsorbate S (which had bonds to 2 H)": [0.06, -0.17], "surface La (which had bonds to 6 O)": [2.09, 2.08]}}, "dipole_of_the_free_adsorbate_debye": 1.01, "shift_of_the_vacuum_level_on_adsorption_eV": 0.31, "vibrations": {"about": "Harmonic and unscaled. The slab is fixed but for atoms bonded to the adsorbate (unless 6.5 or more times as heavy as their partner), so some modes are partly the slab's. The zero-point change is with all of it fixed. The adsorbed list has only modes with over 12% of their kinetic energy on the adsorbate. Modes against the surface are rough, and those under 100 cm⁻¹ aren't listed.", "free_per_cm": [2717, 2702, 1202], "adsorbed_per_cm": [2457, 2431, 1244, 476, 414, 354, 122], "change_of_zero_point_energy_on_adsorption_eV": 0.06}, "other_relaxed_structures": [{"binding": "Its S is bonded to 1 La of the surface. It donates 1 hydrogen bond.", "closest_bonds": ["adsorbate S (which had bonds to 2 H) to surface La (which had bonds to 6 O), 3.25 Å"], "energy_from_the_same_zero_eV": -0.45}], "structure": {"about": "In Å, from the slab's nearest atom, with z along the outward normal.", "cell_ang": [[11.786, 0.0, 0.0], [-5.893, 10.207, 0.0], [0.0, 0.0, 27.0]], "adsorbate": ["S 0.49 1.99 2.63", "H 1.42 2.59 1.83", "H 0.43 0.89 1.82"], "nearest_atoms_of_the_slab": ["O 0.00 0.00 0.00", "O 1.98 3.42 0.00", "La -0.03 2.30 -0.62", "La 1.96 -1.12 -0.65", "La 3.92 2.29 -0.65", "La -1.97 -1.11 -0.64", "O -2.00 3.44 -0.12", "La 1.96 5.69 -0.64", "O 3.92 0.02 -0.06", "O 1.94 1.16 -2.14"]}}, "orbital_levels_from_the_vacuum_eV": {"about": "A thin slab's edges differ from a thick crystal's, and may be those of either face. An empty level within 1.2 eV of the vacuum is left out.", "r²SCAN+rVV10": {"clean_slab_over_the_whole_zone": {"highest_filled": -5.74, "lowest_empty": -1.34}, "free_adsorbate": {"highest_filled": -6.54}, "clean_slab_on_the_mesh": {"highest_filled": -5.81, "lowest_empty": -1.34}, "with_the_adsorbate_on_the_mesh": {"highest_filled": -6.11, "lowest_empty": -1.66, "shares_of_those_on_the_adsorbate": [0.02, 0.0]}}, "HSE06": {"clean_slab_over_the_whole_zone": {"highest_filled": -6.36}, "free_adsorbate": {"highest_filled": -7.17}, "clean_slab_on_the_mesh": {"highest_filled": -6.44}, "with_the_adsorbate_on_the_mesh": {"highest_filled": -6.74, "lowest_empty": -1.34, "shares_of_those_on_the_adsorbate": [0.05, 0.04]}}}, "runs_below": "They are those on the slab with its adsorbate, and any that ran out of memory. The references' had like inputs, and are left out with their warnings. The first steps were stopped after six on purpose, which the DFT code can call a failure.", "run_times": ["search for poses with the learned potential PET-MAD-S 1.6.0 and D3 (93 atoms): 414 s on 16 vCPUs (Intel Xeon).", "r²SCAN+rVV10 first steps from several poses in the DFT code, 4 runs (93 atoms): 137 to 404 s each on 8 vCPUs (AMD EPYC).", "r²SCAN+rVV10 relaxation, 5 runs (93 atoms): 32 to 261 s each on 8 vCPUs (AMD EPYC).", "relaxations with a learned potential, and not DFT (93 atoms): 18 s on one shared H100.", "r²SCAN+rVV10 forces at displaced structures, for vibrations, in the DFT code (93 atoms): 671 s on 8 vCPUs (AMD EPYC).", "r²SCAN+rVV10 single point, 3 runs (93 atoms): 99 to 345 s each on 8 vCPUs (AMD EPYC).", "rev-vdW-DF2 and RPBE single points, 2 runs (93 atoms): 41 to 49 s each on 8 vCPUs (AMD EPYC).", "HSE06 single point, 2 runs (93 atoms): 13 to 15 s each on one H200.", "ωB97M-V single point, 2 runs (93 atoms): 21 to 29 s each on one H200."]}